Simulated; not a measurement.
{"formula": "CoAl2TeO8", "space_group": "Cmmm", "property": "band gap", "method": {"name": "HSE06, without phonons or spin–orbit coupling, but for the values that name the coupling", "program": "dft", "known_error": "In our tests on 44 magnetic insulators of 3d metals, HSE06 missed the measured gap, mostly an edge of absorption, by 0.7 eV on average, and was usually too wide."}, "notes": ["Whether the gap is direct is judged in the zone of the magnetic cell, which is twice as large as the crystal's primitive cell and folds its bands.", "That is with the moments along c, and is only an estimate, since a magnet's band edges may be other states in the two methods.", "The remaining notes are on the crystal's structure and ground state.", "r²SCAN+U can choose the wrong magnetic order, or give one to a crystal that really has none."], "structure": {"cell": {"a": 6.134, "b": 6.361, "c": 5.801}, "sites": [["Co", "2a", 0, 0, 0], ["Al", "4l", 0, 0.5, 0.2414], ["Te", "2d", 0, 0, 0.5], ["O", "4g", 0.2996, 0, 0], ["O", "4h", 0.3106, 0, 0.5], ["O", "8n", 0, 0.1952, 0.247]], "relaxed_in": "r²SCAN+U (U = 2.3 eV on Co)", "starting_structure": "a calculated one from the Alexandria database"}, "values": {"band_gap_eV": 2.02, "gap_type": "indirect", "least_direct_gap_eV": 2.31, "band_gap_with_spin_orbit_eV": 2.02, "sizes_of_the_largest_moments_within_atomic_spheres_μB": {"Co": 0.79}}, "ground_state": {"method": "r²SCAN+U", "program": "dft", "energy_above_hull_meV_per_atom": 76, "band_gap_eV": 0.7, "band_gap_with_spin_orbit_eV": 0.7, "magnetic_order": "antiferromagnetic"}, "notes_on_the_results": {"notes": ["Spin–orbit coupling doesn't change the gap in r²SCAN+U on this structure, and so is taken not to change HSE06's."]}, "run_times": {"this_property": ["HSE06 single point with band energies (24 atoms, 36 k-points, bands at 8 k-points, spin-polarised): 67 s on 16 vCPUs (AMD EPYC)."]}}